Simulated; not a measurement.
{"formula": "Cu3Ge", "space_group": "Imm2", "property": "electric field gradients and quadrupole couplings", "method": {"name": "r²SCAN", "program": "dft", "known_error": "In our tests on 74 crystals, 83 quadrupole couplings of various elements lay typically 10% from the measured ones, and within 25% four times in five, though small ones can be far off."}, "notes": ["The gradients are for atoms at rest. Vzz is the tensor's principal value of largest size. A coupling is the size of eQVzz/h, for the isotope's tabulated quadrupole moment Q (Stone, IAEA, INDC(NDS)-0833, 2021). A site's number counts its element's sites in the structure's order."], "caution": "Some of these results are doubtful; see the notes after them.", "structure": {"cell": {"a": 2.743, "b": 8.209, "c": 4.439}, "sites": [["Cu", "2a", 0, 0, 0], ["Cu", "4d", 0, 0.2521, 0.3333], ["Ge", "2b", 0, 0.5, 0.9926]], "relaxed_in": "r²SCAN", "starting_structure": "a calculated one from the Alexandria database"}, "values": {"sites": {"Cu1": {"Vzz_1e21_V_per_m2": -3.48, "asymmetry": 0.71, "Vzz_axis": "along b", "isotope": "63Cu", "quadrupole_coupling_size_MHz": 18.5, "highest_NQR_line_MHz": 10.0}, "Cu2": {"Vzz_1e21_V_per_m2": 2.38, "asymmetry": 0.77, "Vzz_axis": "towards a neighbouring Ge", "isotope": "63Cu", "quadrupole_coupling_size_MHz": 12.7, "highest_NQR_line_MHz": 6.93}, "Ge": {"Vzz_1e21_V_per_m2": 5.68, "asymmetry": 0.69, "isotope": "73Ge", "quadrupole_coupling_size_MHz": 26.9, "highest_NQR_line_MHz": 4.31}}}, "ground_state": {"method": "r²SCAN", "program": "dft", "energy_above_hull_meV_per_atom": 77, "magnetic_order": "none"}, "notes_on_the_results": {"notes": ["By Löwdin's projections, Cu1's d orbitals hold 9.76 electrons, and dxy + dx²−y² − (dxz + dyz)/2 − dz² is −0.04, with z along the axis of Vzz; Cu2's d orbitals hold 9.77 electrons, and dxy + dx²−y² − (dxz + dyz)/2 − dz² is +0.05, with z along the axis of Vzz. These counts move charge from anions to cations, so they compare only between sites with like neighbours, and to about 0.03 electron. A positive imbalance makes Vzz more positive, but uneven p orbitals, which aren't counted, often outweigh it.", "At Ge, a coarser mesh of k-points may change the gradient by up to a quarter, or by 0.04 × 10²¹ V/m² where it is small.", "The remaining notes are on the crystal's structure and ground state.", "Another structure of this formula, one from the Materials Project in space group Pmmn, lies 62 meV per atom below the crystal."]}, "run_times": {"this_property": ["r²SCAN single point with electric field gradients, 2 runs (4 atoms): 22 s (8,232 k-points) and 62 s (21,952 k-points) on 16 vCPUs (AMD EPYC).", "r²SCAN single point (4 atoms, 4,096 k-points): 48 s on 4 vCPUs (AMD EPYC).", "Together these used 26 vCPU-minutes."]}}